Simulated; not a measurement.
{"film": "amorphous In–Ga–Zn oxide (In:Ga:Zn = 3:1:1)", "defect": "a proton", "series": "Protons in whole cells of amorphous In–Ga–Zn oxides, from film to film", "method": "Plane-wave PAW DFT in our DFT code, at the one k-point (¼, ¼, ¼) and at the film's own fixed lattice. r²SCAN found the structures, with the middle of a smooth cutoff at 330 eV in the searches and then at 540 eV. HSE06, DD-PBE0 and HISS are single points at those structures, at 510 eV. DD-PBE0 has 1/ε∞ = 0.26 of exact exchange, by the film's calculated ε∞, and HISS is a double range-separated hybrid. An even number of electrons was relaxed without spin, and then tested for a lower magnetic state in r²SCAN, but not in the hybrids. \"HSE06, relaxed\" has each structure converged again in HSE06. The search alone was at the k-point (½, ½, ½). A site is named by the metals about its O in the perfect film. The proton was relaxed from three starts on every O, and from more on the lower ones, with no anneal of the film. The hydride was relaxed in holes throughout the cell, and again about the lowest. A minimum or a hop wasn't kept if its atoms that move over 0.5 Å are 20 or more, and form a chain across the cell, and so join their own images. A glass can relax for good when it's disturbed. So at low or limiting minima the defect was undone and the film relaxed, and any gain of over 0.05 eV was added back there, and at each minimum that is nearer to that film than to the first. That test can miss a gain, so a low site may still owe some of its depth to one. It can also find a gain that a form hadn't taken, which puts that form too high. At −1, H was also searched throughout the cell as a hydroxyl beside two electrons that metals trap, mostly by drawing two metals together as the O between them made way. That search was at (¼, ¼, ¼), and passed over any form whose undoing left the glass itself lower. Each such form has its own correction for images. It had no hops, so how fast it arises is unknown. The table's energies are r²SCAN single points at 540 eV on the search's structures. An O's lowest minimum may also be one that the search for hops came upon, and the low sites were searched hardest. The cell's lowest were relaxed again at 540 eV. A linear fit of ours, of the hybrids' energies to interatomic distances, then picked any further minima of charge +1 that a hybrid might put under the lowest, and up to three of those were converged too. One was passed over if it lay in another relaxed film, or if its own or a neighbour's undoing showed a gain in r²SCAN, or by that fit one of over half its depth in a hybrid. No value is the fit's. A formation energy has the Fermi level at the same method's conduction edge, with the atoms at rest, counts O from ½O₂ and H from ½H₂, and has Kumagai and Oba's correction for a charge's images, as the mean over the cell's converged structures at that charge. The level is the Fermi level at which the lowest forms that were found at the two charges tie, wherever they lie in the cell. It's counted from that edge, so one in the gap is negative. Lengths, charges and harmonic wavenumbers are r²SCAN's. In, Ga and Zn count as bonded to O within 2.65, 2.35 and 2.5 Å, and to H within 2.45, 2.2 and 2.25. A bond to O is broken or made if it passes that by 0.15 Å on both sides.", "film's_making": "The film is modelled by 8 cubic, periodic and stoichiometric cells of 168 atoms, with no surface and no hydrogen of their own. A learned potential cooled each from a melt, at 10 K/ps from 1,900 to 700 K, at no pressure. r²SCAN relaxed the cells to zero pressure, though a cube keeps a shear stress of about 1 GPa, and aged them: it put a vacancy (neutral, and +2) or a proton at each O, or a hydride beside each metal atom, relaxed, undid that and relaxed again, and kept any form that was over 0.04 eV lower with no O–O or metal–metal bond. A wider search can still find lower ones. A sputtered or ALD film isn't made so, and its structure may differ.", "known_errors": "In six cells of different compositions, r²SCAN's search for the proton went on with more starts at every O and about 70% more hops, which lowered the lowest site in one, by 0.06 eV. An anneal by a learned potential, of 32 ps at up to 900 K, then led to a deeper site in two, by 0.12 and 0.18 eV (9 and 15% of the long-range barrier), or in all six, by up to 0.5, if changes that span the cell count. None of those cells was of lowered density. Some of a site's depth in a hybrid may be a gain of the film's that r²SCAN lacks. The remaining tests were of defects at single sites in such films. Forms in five compositions were relaxed again in cells eight times as large, in r²SCAN at the lower cutoff and with no new search. Some bare vacancies then gave their electrons to the band, and fell by 0.4 to 1.5 eV (30% of r²SCAN's gap or more), so the small cell can hold forms that a film wouldn't. They were all three neutral ones whose filled level lay within 0.3 eV of the conduction edge, three of 13 from there to 0.7, and seven of nine at +1 within 0.6, but none of 13 deeper forms. With electrons kept at the defect, 39 levels moved by 0.05 eV (root mean square; 4% of that gap), and 81 formation energies by 0.06, but 20 others, in which more than five atoms move over 0.5 Å, by 0.18 (15%). At the same structures, 16 r²SCAN levels differed in VASP by 0.04 eV, and 40 formation energies by 0.07 (root mean squares; 3 and 5% of the gap). From each method's conduction edge, 29 levels lay on average 0.57 eV higher in r²SCAN than in the RPA with G₀W₀'s edge, and 0.40 higher in HSE06 (19 and 14% of G₀W₀'s gap). DD-PBE0's and HISS's differed from the RPA's by 2 and 5% of it (root mean squares), though their gaps are 17% wider. Those tests were made before the hydroxyl was searched at −1. With about twice the starts its energy stayed within 0.05 eV at 17 of 24 sites, fell at six, by up to 0.3 eV (about 25% of r²SCAN's gap), and rose at one, by 0.4. A site then also starts from the whole cell's other minima, which lowered about one in eight, by a median of 0.3 eV and up to 1.2. Others may be missed by as much. In cells eight times as large, 20 forms with two electrons trapped beside one H were relaxed again too. Five of the nine whose filled level lay over r²SCAN's conduction edge or within 0.3 eV of it gave them to the band, but none of 11 deeper ones. With their electrons kept, their levels moved by 0.05 eV (root mean square; 3% of r²SCAN's gap). With the hydroxyl, 13 r²SCAN levels differed in VASP by 0.02 eV (2% of the gap), and 11 lay on average 0.57 eV over the RPA's, HSE06's 0.36 over, DD-PBE0's 0.04 under and HISS's 0.06 over (19, 12, 1 and 2% of G₀W₀'s gap). The correction for images puts its whole charge at the H, which by a model of two point charges lowers its level by about 0.02 eV.", "lab_check": "We found no measured thermodynamic level or formation energy of this defect in an amorphous film, so those and their trends with composition are unchecked. r²SCAN and HSE06 make H a shallow donor in crystalline ZnO, In₂O₃ and β-Ga₂O₃, as H or muonium is observed to be, while DD-PBE0 and HISS put its (+1/−1) level 0.3 eV under β-Ga₂O₃'s conduction edge. In dense amorphous InGaZnO₄ each method makes the lowest H⁺ stabler than the lowest H⁻ up to the conduction edge, in all eight cells, and in HSE06 no neutral atom was stable at any of 58 sites, as measured carriers and muons imply. A hydroxyl beside two trapped electrons, which was searched after that check, is stabler than the cell's lowest H⁺ at the edge in one of them in DD-PBE0 and HISS, and in none in r²SCAN or HSE06. With no bar set, H⁻'s filled level there (at the 50 or so sites where it stood out from the valence band) was on average 27% shallower in HSE06 than a measured state that grows with H but may be OH's, and 3 to 6% deeper in HISS and DD-PBE0. Five of hydrogen's harmonic wavenumbers in crystalline ZnO and In₂O₃ were 5.3% from measured ones in r²SCAN (root mean square, with the stretches' anharmonicity taken out), which just misses our bar of 5%. HSE06's gap of amorphous InGaZnO₄ is 21% under measured ones, and DD-PBE0's and HISS's are 8 to 9% over.", "cell": {"name": "cell 3", "atoms": "In42 Ga14 Zn14 O98", "side_Å": 13.0, "film's_density_g/cm³": 6.27, "defects_per_cm³": "5e+20"}, "table_in_r²SCAN": {"columns": "the O and its metals; and at its lowest minimum, H's distances to that O and to the next in Å, the furthest move of an atom of the film in Å, and the energy. Energies are in eV, over the table's lowest.", "rows": ["70 In2Ga 0.975 2.39 0.6 0.89", "71 In2GaZn 0.980 1.94 0.6 0.95", "72 InGa2 0.982 2.06 0.7 0.91", "73 In3Zn 1.012 1.56 0.9 1.26", "74 In2GaZn 0.985 1.88 0.4 1.20", "75 In3Zn 0.976 2.08 0.6 0.85", "76 InGa2Zn 0.976 1.96 0.9 1.18", "77 In3Zn 0.998 1.65 1.0 0.79", "78 InGaZn2 0.985 1.80 0.8 0.67", "79 In2Ga 0.973 2.16 0.6 1.13", "80 InGaZn 0.965 2.75 0.6 1.44", "81 In3 0.972 2.54 0.3 1.11", "82 In2GaZn 1.005 1.63 0.5 1.14", "83 Ga3 0.980 2.50 0.4 1.30", "84 In3 0.972 2.19 0.3 0.52", "85 InZn2 0.971 2.59 0.2 0.42", "86 In4 0.994 1.81 1.1 0.75", "87 In3Ga 0.992 1.89 0.4 1.97", "88 In2Ga 0.979 2.02 0.5 1.04", "89 In2Ga 0.968 2.29 0.3 1.00", "90 In3 0.991 1.78 0.5 0.22", "91 In3Zn 0.973 2.58 0.8 0.42", "92 In2GaZn 1.008 1.66 0.5 1.38", "93 In4 0.990 1.80 0.8 1.20", "94 In2Ga 0.981 1.95 0.7 0.64", "95 In3 0.975 2.38 0.3 0.67", "96 In2Zn2 0.970 2.25 0.5 0.34", "97 In3 0.970 2.83 0.5 0.38", "98 In3Zn 0.974 2.21 1.0 0.88", "99 In3 1.031 1.50 0.5 0.04", "100 In4 0.984 1.84 0.5 0.90", "101 In2Ga 0.981 2.16 0.3 1.23", "102 In3Ga 0.973 1.99 0.8 1.04", "103 In4 0.972 2.42 0.6 0.79", "104 In3Zn 0.984 1.98 0.5 0.85", "105 In2Ga 1.023 1.58 0.7 0.65", "106 InZn2 0.968 2.68 1.5 0.44", "107 In2Ga 0.996 1.68 0.6 0.41", "108 In2Zn2 0.985 1.95 1.0 1.03", "109 InGaZn 1.001 1.57 0.9 0.26", "110 In2Zn2 0.974 1.96 0.3 1.42", "111 In3Ga 1.024 1.52 2.1 0.10", "112 In2Ga 0.968 2.35 0.4 0.84", "113 In3Zn 0.983 1.99 0.6 1.04", "114 In4Zn 0.972 2.22 0.9 0.02", "115 In2GaZn 0.979 2.02 0.6 1.47", "116 Ga2 0.997 1.69 0.8 0.00", "117 In3Ga 0.987 1.95 1.1 0.78", "118 InZn2 0.972 2.10 1.7 0.16", "119 In3Zn 0.974 2.53 1.9 0.92", "120 In3 0.972 2.93 0.6 0.26", "121 In2Ga 1.035 1.53 0.8 0.64", "122 InZn3 1.052 1.48 0.8 0.98", "123 InGaZn 0.969 2.31 0.3 1.24", "124 InGa2 1.004 1.65 1.1 0.33", "125 In4 0.980 1.91 0.6 0.46", "126 In3 1.023 1.58 0.8 0.91", "128 In4 1.001 1.63 1.1 0.53", "129 In3Zn 0.984 1.94 0.4 0.90", "130 In2GaZn 0.974 1.88 2.3 0.37", "131 InGaZn2 0.980 2.42 0.6 0.96", "132 In2Ga 0.981 2.18 0.6 0.65", "133 In2Ga 1.023 1.52 0.4 0.34", "134 In2Zn2 0.988 1.91 2.5 0.61", "135 In4 0.978 1.73 0.6 1.22", "136 In3Ga 0.985 1.83 0.7 1.36", "137 In2Zn2 0.971 2.17 0.9 0.63", "139 InGaZn 0.982 1.81 0.6 0.65", "140 In2GaZn 0.982 2.19 0.5 1.15", "141 In2Ga 0.973 2.60 0.8 0.47", "142 In3Zn 0.978 1.90 0.5 1.04", "143 In3Zn 0.981 2.07 1.3 0.47", "144 In2GaZn 0.988 1.73 1.0 0.21", "145 In2Ga 0.971 2.28 0.4 0.84", "146 In2Zn 1.001 1.68 0.6 0.52", "147 In3 0.974 2.29 0.5 0.63", "148 In2GaZn 1.008 1.69 0.7 1.55", "149 In3Zn 0.989 1.82 1.1 0.62", "151 In3 0.977 2.28 0.5 0.56", "152 In4 0.989 1.77 0.6 0.74", "153 In2Ga2 0.964 2.39 1.1 0.91", "154 In4 0.987 1.90 0.7 0.59", "156 In4 1.052 1.44 0.5 0.65", "157 InGaZn 1.081 1.38 0.7 0.34", "158 InGa2 1.024 1.55 0.5 0.17", "159 InGa2 0.974 2.16 1.0 0.95", "160 In4 0.978 2.22 0.7 0.81", "161 In4 1.001 1.70 0.8 0.32", "162 In2Zn 0.989 1.64 0.4 0.21", "163 In3Zn 0.999 1.56 0.8 0.18", "164 In4 0.976 2.01 0.5 0.77", "165 In4 0.970 2.29 0.2 1.32", "166 In2Zn2 0.981 2.09 0.5 1.15", "167 InGaZn 1.043 1.53 0.8 0.57"], "mean_eV": 0.76, "standard_deviation_eV": 0.4, "mean_by_metals_eV": {"InZn2": "0.34 at 3 sites", "In3": "0.53 at 10 sites", "InGa2": "0.59 at 4 sites", "InGaZn": "0.75 at 6 sites", "In2Ga": "0.77 at 14 sites", "In3Zn": "0.79 at 13 sites", "In4": "0.79 at 14 sites", "In2Zn2": "0.86 at 6 sites", "In2GaZn": "1.05 at 9 sites", "In3Ga": "1.05 at 5 sites"}}, "O_on_which_no_minimum_was_kept": {"InGa2": 1, "In3": 1, "Ga2Zn": 1, "In3Ga": 1}, "cell's_gap_eV": {"r²SCAN": 1.14, "HSE06": 2.22, "DD-PBE0": 3.01, "HISS": 3.12, "HSE06, relaxed": 2.33}, "lowest_at_charge_+1": [{"site": "O 116 (Ga2)", "its_metals_in_the_perfect_film_(and_how_many_O_each_has)": "Ga at 1.78 Å (4 O), Ga at 1.80 Å (4 O)", "hydrogen_is": "a hydroxyl", "hydrogen": [{"nearest_O_Å": 0.998, "next_O_Å": 1.69, "between_those_O_Å": 2.64, "nearest_O's_metals": "Ga at 1.87 Å (4 O), Ga at 1.88 Å (4 O)", "Bader_charge_e": 0.65}], "H's_wavenumbers_cm⁻¹": [3072, 1228, 810], "film's_change": {"furthest_move": "Ga by 0.84 Å", "move_over_0.5_Å": "1 Ga, 1 Zn, 1 In and 2 O", "bonds_broken": "1 In–O, 1 Ga–O and 1 Zn–O", "bonds_made": "1 In–O, 1 Ga–O and 1 Zn–O"}, "atoms_within_3.5_Å_xyz": "H 0.00 0.00 0.00; O 0.23 -0.75 0.62; O -0.02 0.91 -1.42; Ga -0.22 -2.34 -0.26; Ga 0.76 -0.30 2.36; Ga 1.78 1.56 -1.13; O 1.49 2.34 0.50; O -2.02 -2.10 -0.65; O 0.80 -2.29 -1.79; Ga -1.33 2.16 -1.67; In 0.58 -0.52 -2.96; O -0.55 0.84 2.90; O 2.48 0.02 -1.93; O 2.55 0.12 2.33", "formation_energy_eV": {"r²SCAN": -1.39, "HSE06": -1.35, "DD-PBE0": -1.02, "HISS": -1.11, "HSE06, relaxed": -1.3}}, {"site": "O 114 (In4Zn)", "its_metals_in_the_perfect_film_(and_how_many_O_each_has)": "In at 2.24 Å (6 O), In at 2.28 Å (5 O), In at 2.32 Å (6 O), Zn at 2.32 Å (5 O), In at 2.38 Å (6 O)", "hydrogen_is": "a hydroxyl", "hydrogen": [{"nearest_O_Å": 0.972, "next_O_Å": 2.23, "between_those_O_Å": 3.18, "nearest_O's_metals": "In at 2.24 Å (5 O), In at 2.33 Å (6 O), In at 2.37 Å (6 O), Zn at 2.50 Å (5 O)", "Bader_charge_e": 0.57}], "H's_wavenumbers_cm⁻¹": [3611, 887, 765], "film's_change": {"furthest_move": "Ga by 0.94 Å", "move_over_0.5_Å": "1 Ga, 2 In, 2 O and 1 Zn", "bonds_broken": "2 In–O, 1 Ga–O and 1 Zn–O", "bonds_made": "3 In–O, 1 Ga–O and 1 Zn–O"}, "atoms_within_3.5_Å_xyz": "H 0.00 0.00 0.00; O 0.87 0.26 0.34; O -2.04 -0.83 -0.31; O 0.42 -2.18 -1.23; Zn -0.37 2.35 0.91; In 1.94 -1.81 0.15; O -1.79 1.96 -0.38; O -0.86 1.08 2.34; O 0.25 -2.27 1.48; Zn -2.37 0.29 1.33; In 1.02 0.07 2.57; O 1.01 1.15 -2.31; Zn -1.02 1.66 -2.04; In 0.41 -0.86 -2.81; In 2.58 1.37 -0.88; In -1.63 -2.57 0.71; O 1.37 3.00 0.19; O 3.22 -0.65 -1.09; O -1.49 -0.01 -3.14", "formation_energy_eV": {"r²SCAN": -1.37, "HSE06": -1.29, "DD-PBE0": -0.96, "HISS": -1.04, "HSE06, relaxed": -1.23}}, {"site": "O 99 (In3)", "its_metals_in_the_perfect_film_(and_how_many_O_each_has)": "In at 2.10 Å (6 O), In at 2.14 Å (5 O), In at 2.14 Å (6 O)", "hydrogen_is": "a hydroxyl", "hydrogen": [{"nearest_O_Å": 1.03, "next_O_Å": 1.51, "between_those_O_Å": 2.54, "nearest_O's_metals": "In at 2.20 Å (6 O), In at 2.24 Å (6 O), In at 2.28 Å (6 O)", "Bader_charge_e": 0.62}], "H's_wavenumbers_cm⁻¹": [2472, 1261, 1235], "film's_change": {"furthest_move": "O by 0.54 Å", "move_over_0.5_Å": "1 O"}, "atoms_within_3.5_Å_xyz": "H 0.00 0.00 0.00; O 0.75 -0.40 -0.59; O -1.07 0.60 0.88; Zn -0.09 0.16 2.51; Zn -2.53 -0.44 0.14; In 2.36 -0.49 0.97; In -1.36 2.29 -0.24; In -0.22 -2.25 -1.49; In 1.62 1.15 -1.89; O 1.51 1.25 1.95; O -1.98 -1.11 -1.59; O 1.10 -1.63 2.19; O 0.63 2.81 -0.81; O -1.88 1.80 -2.18; O -0.72 -3.36 0.31; Zn 1.96 2.75 0.78; Zn -1.47 0.01 -3.15", "formation_energy_eV": {"r²SCAN": -1.35, "HSE06": -1.22, "DD-PBE0": -0.88, "HISS": -0.88, "HSE06, relaxed": -1.18}}], "lowest_H⁻_at_charge_−1,_from_177_starts": [{"hydrogen_is": "H on metal", "hydrogen": [{"nearest_O_Å": 2.412, "its_metals": "In at 1.87 Å (4 O), In at 1.91 Å (5 O)", "Bader_charge_e": -0.44}], "H's_wavenumbers_cm⁻¹": [1436, 1146, 670], "film's_change": {"furthest_move": "O by 1.02 Å", "move_over_0.5_Å": "3 O", "bonds_broken": "1 In–O and 1 Zn–O", "bonds_made": "3 In–O and 1 Ga–O"}, "atoms_within_3.5_Å_xyz": "H 0.00 0.00 0.00; In 0.60 1.66 0.63; In -1.21 0.20 -1.46; O 2.32 0.39 0.55; O -2.43 0.81 0.21; O -0.15 2.26 -1.35; O -1.76 -1.80 -0.88; O -0.66 0.19 2.59; Ga -2.23 -0.22 1.68; O 0.51 -2.60 1.00; In 2.30 -1.79 0.16; O 1.44 -2.18 -1.79; O -0.09 0.15 -3.23; In -0.23 -3.32 -0.92", "formation_energy_eV": {"r²SCAN": 1.3, "HSE06": 1.2, "DD-PBE0": 0.85, "HISS": 0.82, "HSE06, relaxed": 1.16}}, {"hydrogen_is": "H on metal", "hydrogen": [{"nearest_O_Å": 2.388, "its_metals": "In at 1.87 Å (4 O), In at 1.92 Å (5 O)", "Bader_charge_e": -0.44}], "H's_wavenumbers_cm⁻¹": [1420, 1154, 644], "film's_change": {"furthest_move": "O by 0.98 Å", "move_over_0.5_Å": "2 O and 1 Zn", "bonds_broken": "1 In–O and 1 Zn–O", "bonds_made": "3 In–O and 1 Zn–O"}, "atoms_within_3.5_Å_xyz": "H 0.00 0.00 0.00; In 0.51 1.67 0.68; In -1.25 0.21 -1.44; O 2.26 0.42 0.66; O -2.42 0.78 0.24; O -0.19 2.27 -1.32; O -1.80 -1.78 -0.85; O -0.76 0.15 2.68; O 0.45 -2.55 1.08; In 2.23 -1.74 0.24; Ga -2.31 -0.25 1.74; O 1.39 -2.14 -1.71; O -0.16 0.19 -3.24; In -0.28 -3.29 -0.84", "formation_energy_eV": {"r²SCAN": 1.32, "HSE06": 1.2, "DD-PBE0": 0.85, "HISS": 0.81, "HSE06, relaxed": 1.16}}], "level_(+1/−1)_with_H⁻_alone_at_−1,_from_the_conduction_edge_eV": {"r²SCAN": 1.35, "HSE06": 1.28, "DD-PBE0": 0.93, "HISS": 0.96, "HSE06, relaxed": 1.23}, "methods_agree_on_its_sign": true, "lowest_hydroxyls_beside_two_trapped_electrons_at_charge_−1,_from_379_starts": [{"hydrogen_is": "a hydroxyl", "hydrogen": [{"nearest_O_Å": 0.973, "next_O_Å": 1.94, "between_those_O_Å": 2.77, "nearest_O's_metals": "Zn at 1.88 Å (4 O), In at 2.19 Å (6 O)", "Bader_charge_e": 0.6}], "trapped_electrons": {"of_the_highest_filled_level": "In with 3 O has 23% (and gains 0.67 e), Zn with 3 O has 14% (and gains 0.26 e)", "closest_of_those_metals": "In–Zn at 2.55 Å, against 2.91 in the perfect film"}, "H's_wavenumbers_cm⁻¹": [3602, 983, 608], "film's_change": {"furthest_move": "O by 1.85 Å", "move_over_0.5_Å": "6 O, 1 In and 1 Zn", "bonds_broken": "2 In–O and 3 Zn–O", "bonds_made": "5 In–O, 1 Ga–O and 1 Zn–O"}, "atoms_within_3.5_Å_xyz": "H 0.00 0.00 0.00; O 0.09 -0.54 -0.80; O 0.23 -0.08 1.92; Zn 1.92 -0.72 -1.20; In -0.77 -2.45 -0.14; O -2.54 -1.26 0.15; Ga -0.58 1.44 2.55; Ga 2.07 -0.28 2.16; O -2.05 2.19 -0.59; O 3.05 -0.72 0.68; O 0.22 2.85 1.70; O 1.12 -3.16 0.38; O -2.35 1.02 2.36", "formation_energy_eV": {"r²SCAN": 0.25, "HSE06": 0.16, "DD-PBE0": -0.16, "HISS": -0.01, "HSE06, relaxed": 0.11}, "notes": ["Here, in r²SCAN, the highest filled level lies over the conduction edge or within 0.3 eV of it, so in a larger cell the band may take its electrons.", "The film doesn't go back once this form is undone, but in r²SCAN stays 0.13 eV over where it began, which could hide a gain of its own."]}], "that_level_with_the_lower_of_H⁻_and_a_hydroxyl_beside_two_trapped_electrons_eV": {"r²SCAN": 0.82, "HSE06": 0.75, "DD-PBE0": 0.43, "HISS": 0.55, "HSE06, relaxed": 0.7}, "methods_agree_on_that_one's_sign": true, "note_on_it": "In r²SCAN it rests on a shallow trap, whose electrons the band may take in a larger cell.", "notes": ["The defect was undone at 48 minima of charge +1, and gains of up to 0.47 eV were added back at 14 of all 331."], "run_times": ["rough r²SCAN relaxations of a search, in our DFT code, 178 runs (168 to 169 atoms): 116 to 2,497 s each on 4 vCPUs (AMD EPYC, Intel Xeon).", "r²SCAN single points at the search's sites, with the search for lower states, in our DFT code, 4 runs (169 atoms): 79 to 99 s each on one H200.", "r²SCAN single points at the search's sites, with the search for lower states, in our DFT code (169 atoms): 21 s on one H100.", "r²SCAN relaxation and single point, in our DFT code, 9 runs (169 atoms): 12 to 19 s each on one H200.", "single points in HSE06, DD-PBE0, HISS, with the search for lower states, in our DFT code, 22 runs (168 to 169 atoms): 37 to 56 s each on one H200.", "HSE06 relaxation and single point, in our DFT code, 10 runs (168 to 169 atoms): 20 to 31 s each on one H200.", "r²SCAN relaxation and single point, in our DFT code, 3 runs (168 to 169 atoms): 217 to 541 s each on 8 vCPUs (AMD EPYC, Intel Xeon).", "rough r²SCAN relaxations of a search, in our DFT code (168 atoms): 112 s on 8 vCPUs (Intel Xeon).", "single points in r²SCAN, HSE06, DD-PBE0, HISS, with the search for lower states, in our DFT code (168 atoms): 135 s on one H200.", "single points in HSE06, with the search for lower states, in our DFT code (168 atoms): 39 s on one H200.", "the whole cell's rough r²SCAN force constants, by finite differences, in our DFT code, 19 runs (169 atoms): 122 to 149 s each on one H200.", "r²SCAN saddle search and single point, in our DFT code, 12 runs (169 atoms): 13 to 21 s each on one H200.", "HSE06 saddle search and single point, in our DFT code, 12 runs (169 atoms): 27 to 42 s each on one H200.", "the molecule H₂ in each method, in our DFT code (2 atoms): 46 s on one H200.", "r²SCAN saddle search and single point, in our DFT code, 3 runs (169 atoms): 270 to 484 s each on 8 vCPUs (AMD EPYC, Intel Xeon).", "single points in HSE06, DD-PBE0, HISS, with the search for lower states, in our DFT code, 4 runs (169 atoms): 43 to 57 s each on one H100.", "HSE06 saddle search and single point, in our DFT code, 3 runs (169 atoms): 32 to 37 s each on one H100.", "the whole cell's rough r²SCAN force constants, by finite differences, in our DFT code, 3 runs (169 atoms): 152 to 167 s each on one H100.", "r²SCAN force constants by finite differences, in our DFT code, 9 runs (169 atoms): 10 to 15 s each on one H200.", "HSE06 relaxation and single point, in our DFT code (169 atoms): 28 s on one H100.", "r²SCAN force constants by finite differences, in our DFT code (169 atoms): 762 s on 8 vCPUs (Intel Xeon)."]}